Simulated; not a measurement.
{"formula": "Ba2HgSb2", "space_group": "Cmc2_1", "property": "electric field gradients and quadrupole couplings", "method": {"name": "r²SCAN+rVV10", "program": "dft", "known_error": "These runs use's own PAW data, which differ from the ground state's."}, "notes": ["The gradients are for atoms at rest. Vzz is the tensor's principal value of largest size. A coupling is the size of eQVzz/h, for the isotope's tabulated quadrupole moment Q (Stone, IAEA, INDC(NDS)-0833, 2021). A site's number counts its element's sites in the structure's order.", "Spin–orbit coupling is left out, which can move the gradients at and beside Hg and Sb. In our tests it moved some heavy elements' by next to nothing, and Bi's in Bi₂Se₃ by over half.", "We haven't compared a gradient at Hg with measurement, so the known error doesn't cover it.", "The remaining notes are on the crystal's structure and ground state.", "The ground state's two gaps alone don't show whether spin–orbit coupling has inverted the bands.", "With spin–orbit coupling a gap in r²SCAN+rVV10 is usually too narrow, unless the bands are inverted, so it needn't be nearer the real one than the gap without."], "caution": "Some of these results are doubtful; see the notes after them.", "values": {"sites": {"Ba1": {"Vzz_1e21_V_per_m2": 3.26, "asymmetry": 0.17, "isotope": "137Ba", "quadrupole_coupling_size_MHz": 18.6, "highest_NQR_line_MHz": 9.36}, "Ba2": {"Vzz_1e21_V_per_m2": 5.94, "asymmetry": 0.17, "isotope": "137Ba", "quadrupole_coupling_size_MHz": 33.9, "highest_NQR_line_MHz": 17.0}, "Hg": {"Vzz_1e21_V_per_m2": -9.94, "asymmetry": 0.79, "Vzz_axis": "along a", "isotope": "201Hg", "quadrupole_coupling_size_MHz": 93.0, "highest_NQR_line_MHz": 51.1}, "Sb1": {"Vzz_1e21_V_per_m2": -26.4, "asymmetry": 0.65, "isotope": "121Sb", "quadrupole_coupling_size_MHz": 347, "highest_NQR_line_MHz": 97.1}, "Sb2": {"Vzz_1e21_V_per_m2": -26.1, "asymmetry": 0.93, "isotope": "121Sb", "quadrupole_coupling_size_MHz": 343, "highest_NQR_line_MHz": 91.8}}}, "structure": {"cell": {"a": 4.904, "b": 18.288, "c": 8.347}, "sites": [["Ba", "4a", 0, 0.0285, 0], ["Ba", "4a", 0, 0.207, 0.3305], ["Hg", "4a", 0, 0.4097, 0.1561], ["Sb", "4a", 0, 0.1685, 0.7349], ["Sb", "4a", 0, 0.4333, 0.7901]], "relaxed_in": "r²SCAN+rVV10", "starting_structure": "a calculated one, made by putting other elements into a structure from the Materials Project or the Crystallography Open Database and relaxing it with the learned potential PET-OMat"}, "ground_state": {"method": "r²SCAN+rVV10", "program": "dft", "energy_above_hull_meV_per_atom": 23, "magnetic_order": "none"}, "notes_on_the_results": {"notes": ["Where the asymmetry is near 1, Vzz's sign and axis say little.", "The remaining notes are on the crystal's structure and ground state.", "The crystal lies 23 meV per atom above another structure of this formula, one built by analogy with a form of Ba₂HgBi₂, in space group Pbcm.", "In r²SCAN+rVV10, a gap as narrow as this crystal's is often half the real one, or less."]}, "run_times": {"this_property": ["r²SCAN+rVV10 single point with electric field gradients (10 atoms, 144 k-points): 74 s on 4 vCPUs (Intel Xeon)."]}}